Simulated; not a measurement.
{"title": "Si₃H₈(g) → SiH(SiH₃)₂* + H*, at neighbouring atoms of two dimers in one row (bare Ge and bare Sn) on Ge(001)-2×1", "sort": "dissociative adsorption", "process": "epitaxy on Ge from the vapour, or its doping, pretreatment or contamination", "equation": "Si₃H₈(g) → SiH(SiH₃)₂* + H*", "surface": "Ge(001)-2×1: rows of dimers, eight to a cell. It is clean. The site is neighbouring atoms of two dimers in one row (Ge and Sn), which are bare. In the equation, * marks a group on the surface.", "molecules": ["trisilane"], "series": [{"series": "dissociative adsorption, as the site's atoms change (reaction: Si₃H₈(g) → SiH(SiH₃)₂* + H*; crystal: Ge; face: (001)-2×1; cover of the other sites: none; site: neighbouring atoms of two dimers in one row)", "what_changes": "the site's atoms", "here": "at neighbouring atoms of two dimers in one row (bare Ge and bare Sn)"}, {"series": "dissociative adsorption, as the reaction changes (crystal: Ge; face: (001)-2×1; cover of the other sites: none; at neighbouring atoms of two dimers in one row (bare Ge and bare Sn))", "what_changes": "the reaction", "here": "Si₃H₈(g) → SiH(SiH₃)₂* + H*"}, {"series": "dissociative adsorption, as the site changes (reaction: Si₃H₈(g) → SiH(SiH₃)₂* + H*; crystal: Ge; face: (001)-2×1; cover of the other sites: none; site's atoms: Ge and Sn)", "what_changes": "the site", "here": "at neighbouring atoms of two dimers in one row (bare Ge and bare Sn)"}], "method": {"slab": "The slab has 7 atomic layers, and was built at the bulk's r²SCAN+rVV10 lattice constants. Its lowest two layers are held, as is the underside's ending of H. The top's reconstruction and cover were chosen, and weren't tested against others. For this record DFT relaxed all but the 64 held atoms of the slab's 144 (SnGe₁₁₁H₃₂), in a periodic cell of 16.00 by 16.00 Å at 90° (2.56 nm²) that is 27.5 Å high.", "dft": "Plane-wave PAW DFT in our DFT code, with a cutoff of 510 eV (around which the plane waves fade out), the single k-point (0.25, 0.25), Gaussian smearing of 0.02 eV and a dipole correction. Each gas is one molecule in a box, at the same cutoff. Structures were converged on r²SCAN+rVV10's own forces, to 0.03 eV/Å unless a doubt says otherwise, by our optimiser, in which a learned potential only chooses the next point. Each energy is then a single point with a search for lower electronic states, magnetic ones included. The values in HSE06-D3(BJ), rev-vdW-DF2 and RPBE are such single points on r²SCAN+rVV10's structures, and not those methods' own minima or saddles. RPBE has no dispersion term, so can put a state that dispersion binds, as it does a large adsorbed molecule, far too high.", "search": "Paths were searched with the potential PET-MAD (PET-MAD-S 1.6, learned from r²SCAN without spin), with D3(BJ) added. From 2 choices of reacting atoms it relaxed 112 poses with the bonds half made, tried to climb from 21 of them to saddles, and drove the bonds from 10 other starts, and found 7 paths, repeats included. The choices were of these sorts: SiH(SiH₃)₂ goes to the Ge atom and H to the Sn atom; SiH(SiH₃)₂ goes to the Sn atom and H to the Ge atom. 6 of the lowest paths were then tried in DFT. The record gives one that runs downhill from the gas if there is one, and otherwise the lowest, preferring those without side reactions. Each saddle has a negative curvature in DFT, and was followed down on both sides. A lower path, or another reaction altogether, may exist. Any barrier between the gas and the path's start wasn't searched for in DFT.", "zero_point_terms": "They are harmonic, from the vibrations of 18 atoms at and around the reacting bonds, with all the others held. Each is for r²SCAN+rVV10's own states, and needn't suit a method whose value is between others.", "warnings": "The optimiser's points go through the program's interface for dynamics, which can warn of a trajectory's energy whenever the search jumps to an unrelated structure. A real change of electronic state at a given structure shows against its single point, and is then listed as a doubt."}, "known_errors": ["This sort of step missed our check against measurements. Against 3 measured activation energies of hydrides' and HCl's sticking on Si(001) and Ge(001), with zero-point terms added and the lowest of our mechanisms for each, r²SCAN+rVV10 was off by 0.33 eV on average (98% of their mean size), and too low in each. On the same structures the error was 0.26 eV (77%) in HSE06-D3(BJ), 0.21 eV (62%) in rev-vdW-DF2, 0.19 eV (57%) in RPBE. An apparent activation energy of sticking is only a rough measure of the saddle's energy from the gas.", "In 94 random steps of this kind, a second search with two to four times the tries found a path more than 0.1 eV lower, or one with no barrier, in 6, where barriers averaged 1.0 eV. Six slower ones hadn't ended, and neither search can find a mechanism that wasn't among its routes.", "On our structures, mostly of non-metals, VASP's single points repeated 133 of r²SCAN+rVV10's barriers to 0.008 eV on average (1% of their mean size), and 159 reaction energies to 0.012 eV (1%). A finer k-mesh moved such values by under 0.01 eV on average (under 1%), and by 0.17 eV at most.", "Energies are electronic ones, extrapolated to no smearing, with no zero-point, thermal or entropy terms and no spin–orbit coupling. They hold for this slab and coverage, and the slab's size wasn't varied for this case."], "doubts": ["Some of these results are doubtful; see the notes after them."], "reacting_bonds": {"site_and_mechanism": "SiH(SiH₃)₂ goes to the Sn atom and H to the Ge atom", "bonds_to_form": ["Si145–Sn15", "H154–Ge11"], "bonds_to_break": ["Si145–H154"]}, "outcome": "One saddle was found on the path.", "values": [{"quantity": "barrier", "definition": "The energy of the saddle less that of the adsorbed complex. The path itself starts 0.07 eV above the latter, and no barrier between those two was calculated.", "eV": {"r²SCAN+rVV10": 0.71, "HSE06-D3(BJ)": 0.91, "rev-vdW-DF2": 0.68, "RPBE": 0.38}, "agreement": "The slab's 3 methods with dispersion span 0.23 eV, or 32% of r²SCAN+rVV10's value.", "zero_point_term_to_add_eV": {"r²SCAN+rVV10": -0.08}}, {"quantity": "saddle's energy from the gas", "definition": "The energy of the saddle less that of the reactants apart. It's negative where the saddle lies below the gas's level.", "eV": {"r²SCAN+rVV10": -0.02, "HSE06-D3(BJ)": -0.15, "rev-vdW-DF2": 0.07, "RPBE": 0.89}, "agreement": "The slab's 3 methods with dispersion disagree on the sign, and span 0.22 eV.", "zero_point_term_to_add_eV": {"r²SCAN+rVV10": -0.06}}, {"quantity": "reverse barrier", "definition": "The energy of the saddle less that of the path's end.", "eV": {"r²SCAN+rVV10": 1.48, "HSE06-D3(BJ)": 1.57, "rev-vdW-DF2": 1.21, "RPBE": 1.09}, "agreement": "The slab's 3 methods with dispersion span 0.36 eV, or 24% of r²SCAN+rVV10's value.", "zero_point_term_to_add_eV": {"r²SCAN+rVV10": -0.06}}, {"quantity": "largest rise", "definition": "Each method's own largest rise from one state to a later one, between the reactants and the products, among the states that it calculated. In r²SCAN+rVV10 it's from the adsorbed complex to the saddle.", "eV": {"r²SCAN+rVV10": 0.71, "HSE06-D3(BJ)": 0.91, "rev-vdW-DF2": 0.68, "RPBE": 0.89}, "agreement": "The slab's 3 methods with dispersion span 0.23 eV, or 32% of r²SCAN+rVV10's value.", "zero_point_term_to_add_eV": {"r²SCAN+rVV10": -0.08}}, {"quantity": "adsorption energy", "definition": "The energy of the adsorbed complex less that of the reactants apart. It's negative where the gas binds, before it reacts. Only places near the reacting sites were searched.", "eV": {"r²SCAN+rVV10": -0.73, "HSE06-D3(BJ)": -1.06, "rev-vdW-DF2": -0.61, "RPBE": 0.51}, "agreement": "The slab's 3 methods with dispersion agree on the sign, and span 0.45 eV, or 62% of r²SCAN+rVV10's value. RPBE, without dispersion, has the opposite sign to r²SCAN+rVV10.", "zero_point_term_to_add_eV": {"r²SCAN+rVV10": 0.02}}, {"quantity": "reaction energy", "definition": "The energy of the path's end less that of the reactants apart. It's negative where the step releases energy. The product is the minimum in which this path ends, relaxed again from a start with unpaired spins, and may not be the lowest.", "eV": {"r²SCAN+rVV10": -1.5, "HSE06-D3(BJ)": -1.72, "rev-vdW-DF2": -1.14, "RPBE": -0.2}, "agreement": "The slab's 3 methods with dispersion agree on the sign, and span 0.58 eV, or 39% of r²SCAN+rVV10's value. RPBE, without dispersion, has the same sign as r²SCAN+rVV10.", "zero_point_term_to_add_eV": {"r²SCAN+rVV10": 0.0}}], "rate_constants": {"about": "log₁₀ of rates in s⁻¹ over one saddle at one site, by harmonic transition-state theory. Each takes its method's energies, and r²SCAN+rVV10's quantum vibrations of the atoms that the zero-point terms cover, with those under 50 cm⁻¹ raised to that. The spread is that of the methods with dispersion. It isn't the whole error, since tunnelling, other paths, anharmonic motion and the other atoms' entropy are left out. None is given where a barrier is too low for the theory, or from a molecule that the method binds by under 3kT. They haven't been checked against measurements, and aren't rates of growth or etching.", "tables": [{"of": "From the gas over the saddle. It's for a free site and an ideal gas at 1 Torr, and holds while adsorbed molecules mostly desorb again. None is given where they would mostly fill the site.", "rates": [{"celsius": 300, "log10_per_second": {"r²SCAN+rVV10": 0.6, "HSE06-D3(BJ)": 1.7, "rev-vdW-DF2": -0.2, "RPBE": -7.4}, "spread_in_decades": 1.9}, {"celsius": 400, "log10_per_second": {"r²SCAN+rVV10": 0.6, "HSE06-D3(BJ)": 1.6, "rev-vdW-DF2": -0.1, "RPBE": -6.2}, "spread_in_decades": 1.7}, {"celsius": 500, "log10_per_second": {"r²SCAN+rVV10": 0.6, "HSE06-D3(BJ)": 1.5, "rev-vdW-DF2": 0.0, "RPBE": -5.3}, "spread_in_decades": 1.5}]}, {"of": "From the adsorbed complex over the saddle. The molecule can desorb instead, so this doesn't rank gases by how readily they react.", "rates": [{"celsius": 300, "log10_per_second": {"r²SCAN+rVV10": 7.0, "HSE06-D3(BJ)": 5.3, "rev-vdW-DF2": 7.3, "RPBE": null}, "spread_in_decades": 2.0}, {"celsius": 400, "log10_per_second": {"r²SCAN+rVV10": 7.9, "HSE06-D3(BJ)": 6.5, "rev-vdW-DF2": 8.1, "RPBE": null}, "spread_in_decades": 1.6}, {"celsius": 500, "log10_per_second": {"r²SCAN+rVV10": 8.6, "HSE06-D3(BJ)": 7.3, "rev-vdW-DF2": 8.7, "RPBE": null}, "spread_in_decades": 1.4}]}, {"of": "Backwards from the path's end over the saddle.", "rates": [{"celsius": 300, "log10_per_second": {"r²SCAN+rVV10": 0.4, "HSE06-D3(BJ)": -0.4, "rev-vdW-DF2": 2.8, "RPBE": 3.8}, "spread_in_decades": 3.2}, {"celsius": 400, "log10_per_second": {"r²SCAN+rVV10": 2.3, "HSE06-D3(BJ)": 1.6, "rev-vdW-DF2": 4.4, "RPBE": 5.2}, "spread_in_decades": 2.8}, {"celsius": 500, "log10_per_second": {"r²SCAN+rVV10": 3.7, "HSE06-D3(BJ)": 3.1, "rev-vdW-DF2": 5.5, "RPBE": 6.3}, "spread_in_decades": 2.4}]}]}, "notes": ["HSE06-D3(BJ)'s values are less sure, since the program warned of the path's end (dispersion reference change)."], "states": {"about": "All of these are r²SCAN+rVV10's, unless a key names another method. An atom's number is its place in the cell, and a bonded neighbour is any atom within about 1.3 times the sum of the covalent radii, which at a saddle can be a mere contact. Energies count from the surface before the step, with any arriving gas far away. An imaginary wavenumber is from DFT's curvature along a direction that the optimiser's model gave, so its size is a lower limit. Stiff vibrations are the harmonic ones above 1300 cm⁻¹, of the atoms around the reacting bonds alone. Bader's charges are left out where their basins were doubtful, and on a slab with covalent bonds between like atoms, where their signs can mislead. Löwdin's are on another scale, and are too positive by the electrons that their orbitals miss, as their mean shows. A slab's gap and edges are those of the whole thin slab at its k-points, surface states and underside included, so they aren't the material's own. Those points omit Γ, so they can overstate even the slab's gap, and serve only to compare states. Where a molecule has no bound empty level, its LUMO is a state of its box. The dipole is the whole cell's, and is positive where its positive end is on top.", "in_order": [{"state": "the surface before the step", "is": "a minimum", "bonded_neighbours_Å": {"Ge11": "Ge23 2.43, Ge27 2.43, Ge12 2.53", "Sn15": "Ge31 2.72, Ge27 2.72, Ge16 2.75"}, "loewdin_charges_e": {"Ge11": 0.2, "Sn15": 0.09, "mean of all atoms": 0.03}, "gap_eV": {"r²SCAN+rVV10": 0.73, "HSE06-D3(BJ)": 1.08}, "band_edges_from_the_vacuum_eV": {"r²SCAN+rVV10": {"highest_filled": -5.12, "lowest_empty": -4.38}, "HSE06-D3(BJ)": {"highest_filled": -5.21, "lowest_empty": -4.13}}, "dipole_e_Å": -0.07}, {"state": "the arriving gas", "is": "a molecule of Si₃H₈", "lengths_Å": {"Si145–H154": 1.49}, "stiff_vibrations_per_cm": [2191, 2198, 2209, 2213, 2217, 2218, 2220, 2222], "bonded_neighbours_Å": {"Si145": "H155 1.49, H154 1.49, Si146 2.34, Si150 2.34", "H154": "Si145 1.49"}, "loewdin_charges_e": {"Si145": 0.24, "H154": -0.06, "mean of all atoms": 0.05}, "homo_lumo_gap_eV": {"r²SCAN+rVV10": 6.35, "HSE06-D3(BJ)": 6.88}}, {"state": "the adsorbed complex", "is": "a minimum off the path, the lowest that was found with the gas whole, which may lie at another site", "energy_eV": -0.73, "lengths_Å": {"Si145–H154": 1.6, "H154–Ge11": 1.9, "Si145–Ge11": 3.07}, "stiff_vibrations_per_cm": [1555, 2185, 2190, 2213, 2215, 2218, 2223, 2225], "bonded_neighbours_Å": {"Ge11": "H154 1.90, Ge23 2.46, Ge27 2.46, Ge12 2.59", "Si145": "H155 1.48, H154 1.60, Si150 2.35, Si146 2.35", "H154": "Si145 1.60, Ge11 1.90"}, "loewdin_charges_e": {"Ge11": 0.18, "Si145": 0.27, "H154": -0.07, "mean of all atoms": 0.03}, "gap_eV": {"r²SCAN+rVV10": 0.72, "HSE06-D3(BJ)": 1.07}, "dipole_e_Å": 0.14}, {"state": "the path's start", "is": "a minimum", "energy_eV": -0.66, "lengths_Å": {"Si145–Sn15": 4.77, "H154–Ge11": 1.96, "Si145–H154": 1.54}}, {"state": "the saddle", "is": "a saddle", "energy_eV": -0.02, "lengths_Å": {"Si145–Sn15": 3.0, "H154–Ge11": 1.75, "Si145–H154": 1.8}, "angles_deg": {"H154–Si145–Sn15": 73, "Si145–H154–Ge11": 171}, "imaginary_wavenumber_per_cm": 144, "stiff_vibrations_per_cm": [2114, 2181, 2184, 2187, 2198, 2203, 2205], "bonded_neighbours_Å": {"Ge11": "H154 1.75, Ge27 2.43, Ge23 2.48, Ge12 2.58", "Sn15": "Ge27 2.61, Ge31 2.71, Ge16 2.72, Si145 3.00", "Si145": "H155 1.49, H154 1.80, Si146 2.34, Si150 2.35, Sn15 3.00", "H154": "Ge11 1.75, Si145 1.80"}, "loewdin_charges_e": {"Ge11": 0.09, "Sn15": 0.14, "Si145": 0.2, "H154": -0.08, "mean of all atoms": 0.03}, "gap_eV": {"r²SCAN+rVV10": 0.76, "HSE06-D3(BJ)": 1.11}, "dipole_e_Å": 0.02}, {"state": "the path's end", "is": "a minimum", "energy_eV": -1.5, "lengths_Å": {"Si145–Sn15": 2.58, "H154–Ge11": 1.55, "Si145–H154": 4.85}, "stiff_vibrations_per_cm": [1869, 2016, 2084, 2188, 2198, 2212, 2217, 2225], "bonded_neighbours_Å": {"Ge11": "H154 1.55, Ge27 2.44, Ge23 2.45, Ge12 2.58", "Sn15": "Si145 2.58, Ge31 2.61, Ge27 2.62, Ge16 2.69", "Si145": "H155 1.49, Si146 2.34, Si150 2.34, Sn15 2.58", "H154": "Ge11 1.55"}, "loewdin_charges_e": {"Ge11": 0.07, "Sn15": 0.21, "Si145": 0.07, "H154": -0.03, "mean of all atoms": 0.03}, "gap_eV": {"r²SCAN+rVV10": 0.76, "HSE06-D3(BJ)": 1.1}, "dipole_e_Å": 0.21}]}, "structures": {"about": "Positions in Å of the reacting groups and the atoms that hold them, with the vacuum along +z. The slab is periodic in its plane, so two bonded atoms may be printed a cell apart. The minima and saddles are r²SCAN+rVV10's.", "the path's start": "Ge11 8.92 7.98 14.99; Ge12 11.37 8.00 15.78; Sn15 8.57 12.00 15.98; Ge16 11.11 12.00 14.96; Ge23 8.09 5.86 14.10; Ge27 8.07 10.09 14.12; Ge31 8.07 13.93 14.13; Si145 7.09 7.92 17.96; Si146 5.78 9.87 18.08; H147 5.51 10.43 16.73; H148 4.49 9.53 18.74; H149 6.49 10.89 18.90; Si150 5.89 5.91 17.91; H151 6.65 4.86 18.64; H152 4.58 6.13 18.59; H153 5.65 5.46 16.51; H154 7.96 8.01 16.70; H155 8.08 7.91 19.07", "the saddle": "Ge11 8.89 8.09 15.17; Ge12 11.40 8.04 15.77; Sn15 8.59 11.80 15.68; Ge16 11.20 11.97 14.94; Ge23 8.09 5.95 14.21; Ge27 8.10 9.98 13.87; Ge31 8.02 13.98 14.17; Si145 7.60 10.01 17.86; Si146 5.79 11.49 18.00; H147 5.02 11.44 16.72; H148 4.84 11.18 19.10; H149 6.30 12.88 18.15; Si150 6.85 7.85 18.42; H151 8.07 7.00 18.55; H152 6.03 7.74 19.65; H153 6.07 7.35 17.26; H154 8.27 8.93 16.58; H155 8.65 10.39 18.84", "the path's end": "Ge11 8.81 7.92 15.38; Ge12 11.35 7.97 15.80; Sn15 8.68 12.02 15.46; Ge16 11.32 11.99 14.95; Ge23 8.12 5.92 14.15; Ge27 8.04 9.86 14.11; Ge31 8.07 14.07 13.96; Si145 7.66 12.69 17.74; Si146 7.21 14.98 17.57; H147 6.04 15.21 16.68; H148 7.02 15.69 18.86; H149 8.38 15.71 16.89; Si150 5.59 11.62 17.93; H151 5.73 10.15 17.74; H152 4.92 11.89 19.23; H153 4.70 12.15 16.84; H154 8.09 7.97 16.75; H155 8.52 12.41 18.92"}, "notes_on_the_results": {"doubts": ["A further relaxation, which began with an unpaired electron on each lone dangling bond, lowered the path's end by 0.13 eV in r²SCAN+rVV10, and the values use that form. The way to it wasn't calculated, and any other state with two such bonds may be too high by about as much."]}, "run_times": ["relaxations with the learned potential PET-MAD and D3(BJ) (144 atoms): 47 s on 8 vCPUs (AMD EPYC).", "r²SCAN+rVV10 relaxation in our DFT code, with the learned potential PET-MAD choosing the steps, 9 runs (144 to 157 atoms): 130 to 1,009 s each on 16 vCPUs (AMD EPYC, Intel Xeon).", "r²SCAN+rVV10 single point in our DFT code, with a search for lower electronic states, 10 runs (144 to 155 atoms): 282 to 997 s each on 16 vCPUs (AMD EPYC, AMD EPYC 9755, Intel Xeon, Intel Xeon 6975P-C).", "search for the step's paths with the learned potential PET-MAD and D3(BJ) (155 atoms): 5,928 s on 16 vCPUs (AMD EPYC).", "r²SCAN+rVV10 relaxation of a molecule in our DFT code, with the learned potential PET-MAD choosing the steps (11 atoms): 22 s on 8 vCPUs (AMD EPYC).", "r²SCAN+rVV10 single point of a molecule in our DFT code, with a search for lower electronic states (11 atoms): 31 s on 8 vCPUs (AMD EPYC).", "r²SCAN+rVV10 search for saddles and their ends in our DFT code, with the learned potential PET-MAD choosing the steps (155 atoms): 5,139 s on 16 vCPUs (AMD EPYC).", "rev-vdW-DF2 single point of a molecule in our DFT code, with a search for lower electronic states (11 atoms): 13 s on 8 vCPUs (AMD EPYC).", "RPBE single point of a molecule in our DFT code, with a search for lower electronic states (11 atoms): 8 s on 8 vCPUs (AMD EPYC).", "HSE06-D3(BJ) single point of a molecule in our DFT code, with a search for lower electronic states (11 atoms): 28 s on 8 vCPUs (AMD EPYC).", "rev-vdW-DF2 single point in our DFT code, with a search for lower electronic states (144 atoms): 280 s on 16 vCPUs (AMD EPYC).", "RPBE single point in our DFT code, with a search for lower electronic states (144 atoms): 247 s on 16 vCPUs (AMD EPYC).", "HSE06-D3(BJ) single point in our DFT code, with a search for lower electronic states (144 atoms): 33 s on one H200.", "rev-vdW-DF2 single points on 3 structures in our DFT code, with a search for lower electronic states (155 atoms): 477 s on 16 vCPUs (AMD EPYC).", "RPBE single points on 3 structures in our DFT code, with a search for lower electronic states (155 atoms): 2,088 s on 16 vCPUs (Intel Xeon).", "HSE06-D3(BJ) single points on 3 structures in our DFT code, with a search for lower electronic states (155 atoms): 119 s on one H100.", "r²SCAN+rVV10 force constants by finite differences in our DFT code, 4 runs (144 to 155 atoms): 1,363 to 9,331 s each on 16 vCPUs (AMD EPYC, Intel Xeon).", "r²SCAN+rVV10 force constants by finite differences in our DFT code (11 atoms): 328 s on 8 vCPUs (AMD EPYC)."]}